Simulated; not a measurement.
{"formula": "C18H6F6N2O4", "space_group": "P2_1/c", "property": "point defect", "of": {"defect": "H vacancy", "site": ["H", "4e", 0.2331, 0.7328, 0.0715]}, "method": {"name": "HSE06 supercell at one k-point, with the atoms held where r²SCAN+rVV10 left them after a search in PBEsol, and corrected for its size", "program": "VASP 6.6.1, with our DFT code for the band gap and the permittivities, and pydefect 0.10.1 for the correction"}, "notes": ["The remaining notes are on the crystal's structure and ground state.", "In a crystal of molecules, the gap in r²SCAN+rVV10 was typically 35 to 45% narrower than by G₀W₀ in our tests."], "caution": "Some of these results are doubtful; see the notes after them.", "structure": {"cell": {"a": 10.365, "b": 4.792, "c": 17.428, "beta": 121.24}, "sites": [["C", "4e", 0.0127, 0.2657, 0.424], ["C", "4e", 0.0526, 0.0513, 0.4866], ["C", "4e", 0.069, 0.5803, 0.3338], ["C", "4e", 0.1128, 0.1434, 0.8987], ["C", "4e", 0.1974, 0.5666, 0.0228], ["C", "4e", 0.256, 0.2344, 0.4349], ["C", "4e", 0.2976, 0.0211, 0.498], ["C", "4e", 0.3082, -0.0113, 0.8496], ["C", "4e", 0.3981, 0.5942, 0.3067], ["H", "4e", 0.0963, 0.6328, 0.6074], ["H", "4e", 0.2331, 0.7328, 0.0715], ["H", "4e", 0.4079, 0.5756, 0.0268], ["O", "4e", 0.0476, 0.2072, 0.2032], ["O", "4e", 0.1799, 0.6586, 0.3147], ["N", "4e", 0.3535, 0.1842, 0.9071], ["F", "4e", 0.3348, 0.0179, 0.7242], ["F", "4e", 0.4004, 0.629, 0.7978], ["F", "4e", 0.4601, 0.4977, 0.6452]], "relaxed_in": "r²SCAN+rVV10", "starting_structure": "a measured one from the Crystallography Open Database"}, "values": {"host_band_gap_eV": 3.39, "stable_charges": [0], "further_charges_may_be_stable": true, "transition_levels": []}, "ground_state": {"method": "r²SCAN+rVV10", "program": "our DFT code", "energy_above_hull_meV_per_atom": 259, "magnetic_order": "none"}, "notes_on_the_results": {"notes": ["Charges from +3 to −1 were calculated, in a supercell of 144 atoms whose images lie 9.6 Å apart. There, at one mean-value k-point, away from Γ, VASP relaxed ten defect structures with PBEsol, and then, with r²SCAN+rVV10, the best at each charge that the defect held. A relaxation stops, often at its first step in the second functional, once it is predicted to gain under 4 meV more in the first or 8 meV in the second, and that gain is counted. One that runs out of steps may have up to 50 meV left. The size correction (after Kumagai and Oba) uses a static permittivity of 3.0 to 4.2 by axis. Of three sites it is on the one that is lowest at a charge of +1, by 0.07 and 0.23 eV in PBEsol. Its other charges were started only there, and on another site its levels may differ.", "VASP then ran HSE06 on two of the defect's structures and on the perfect cell, with the atoms held. Those are the states that were stable in r²SCAN or might become so, and the hybrid hasn't tested any other charge. The valence-band top is the perfect cell's highest level, moved by r²SCAN's step from its k-point to the true top, and the gap of 3.4 eV is HSE06's by our DFT code.", "The defect is neutral at every Fermi level, with no level found in the gap. No positive state was found to be stable in the gap. No negative state was found to be stable in the gap (though the crossing (0/−1) lies only 0.05 eV inside the conduction band).", "Counting from the valence-band top, the study from r²SCAN+rVV10's energies, in the same gap, has (0/−1) at 3.32 eV.", "At a charge of 0, with one unpaired electron and 73% of the atoms' spin on one C, its nearest C (at first 1.08 Å away) moves about 0.05 Å outwards.", "In our runs such a defect very seldom keeps an odd electron at every Fermi level, so another stable charge and its level may well have been missed.", "HSE06 often makes so wide a gap too narrow, by a few tenths of an eV or, in the widest, by over 2 eV, so levels may lie further from one edge or both than is given, and one just inside the true gap may be missed.", "The remaining notes are on the crystal's structure and ground state.", "Its volume ends 8% smaller than in the measured structure from which it began. The calculation leaves out thermal and zero-point expansion."], "on_the_method": {"known_error": "This sort of defect wasn't checked systematically, but donors' levels deeper than 0.1 eV were 0.3 eV from measured ones on average, and anion vacancies' 0.5 eV."}}, "run_times": {"this_property": ["Our DFT code, r²SCAN single point, 2 runs (72 atoms): 10 s (16 k-points) and 55 s (48 k-points) on 16 vCPUs.", "Our DFT code, r²SCAN single point with band energies, 4 runs (72 atoms): from 10 s (30 k-points, bands at 4 k-points) to 24 s (16 k-points, bands at 42 k-points) on 16 vCPUs (AMD EPYC), summing to 59 s.", "Our DFT code, HSE06 single point with band energies (72 atoms, 18 k-points, bands at 3 k-points): 6.7 min on 32 vCPUs (Intel Xeon).", "Our DFT code, r²SCAN DFPT Γ-point phonons, permittivity and Born charges with their ground state (72 atoms, 24 k-points, further k-points of its own for the field's response): 10 min on 16 vCPUs (Intel Xeon).", "pydefect, finite-size charge corrections, 10 runs: 2 to 3 s each on 4 vCPUs (Intel Xeon), summing to 22 s.", "Its runs, timed or not, include those on the perfect crystal, and the semilocal search for the defect's structures."]}}